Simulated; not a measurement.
{"formula": "BiCu3S3", "space_group": "P2_12_12_1", "property": "relaxed structure and ground state", "method": {"name": "revPBE+D3", "program": "dft", "in_general": "The crystal is relaxed with density functional theory in a plane-wave PAW code, using revPBE+D3, with spin. That is revPBE, a GGA functional, with the D3(BJ) correction for dispersion forces. DFT starts from a learned potential's guess (PET-MAD or PET-OMat) where that lies near the starting structure, and from the starting structure too where the guess goes far. A few collinear magnetic orders are tried wherever a moment survives, and the relaxation keeps the starting symmetry unless such an order lowers it. All this is at 0 K, for perfectly ordered crystals, without zero-point energy, spin–orbit coupling or a Hubbard U.", "caveats": ["Spin–orbit coupling, which is left out, may narrow or close this gap. In our tests on 266 insulators with bismuth, pooled over methods from PBE and r²SCAN to hybrids and G₀W₀, it took 0.45 eV off the gap in the median, and up to 1.7."]}, "structure": {"cell": {"a": 6.128, "b": 7.408, "c": 10.397}, "sites": [["Bi", "4a", 0.1078, 0.1267, 0.256], ["Cu", "4a", -0.004, 0.5533, 0.544], ["Cu", "4a", 0.0105, 0.2195, 0.6181], ["Cu", "4a", 0.0888, 0.3887, 0.9146], ["S", "4a", 0.1293, 0.817, 0.4253], ["S", "4a", 0.1255, 0.8169, 0.074], ["S", "4a", 0.1633, 0.5407, 0.7362]], "relaxed_in": "revPBE+D3", "starting_structure": "a measured one from the Crystallography Open Database", "before_relaxation": {"space_group": "P2_12_12_1", "cell": {"a": 6.716, "b": 7.723, "c": 10.395}, "sites": [["Bi", "4a", 0.1286, 0.1972, 0.256], ["Cu", "4a", 0.0263, 0.5573, 0.5356], ["Cu", "4a", 0.0784, 0.1904, 0.6047], ["Cu", "4a", 0.1376, 0.3518, 0.9017], ["S", "4a", 0.0862, 0.8214, 0.4305], ["S", "4a", 0.0922, 0.8177, 0.0633], ["S", "4a", 0.1092, 0.5542, 0.7462]]}}, "values": {"volume_Å3_per_atom": 16.86, "density_g_per_cm3": 6.98, "formation_energy_eV_per_atom": -0.21, "band_gap_eV": 0.37, "least_direct_gap_eV": 0.77, "magnetic_order": "none"}, "measured": ["Measured at an unlisted temperature: a = 6.716 Å, b = 7.723 Å and c = 10.395 Å (Kocman and Nuffield, Acta Crystallographica B, 1973; COD 9007578). The relaxed volume is 12.5% smaller. In the measured cell, the relaxed fractional coordinates put every atom within 0.57 Å of its measured place."], "notes_on_the_results": {"notes": ["Relaxed BiCu₃S₃: space group P2_12_12_1, 28 atoms in the primitive cell, 16.86 Å³ per atom, 6.98 g/cm³", "Neighbours: Bi has 6 S at 2.67 to 2.99 Å and 4 Cu at 3.02 to 3.44 Å. Cu1 has 4 S at 2.25 to 2.46 Å and 3 Cu (1 at 2.57, 1 at 2.59 and 1 at 2.91 Å) [CuS₄, with angles of 93 to 127°]. Cu2 has 4 S (2 at 2.28, 1 at 2.29 and 1 at 2.84 Å), 2 Cu at 2.55 and 2.59 Å and 1 Bi at 3.02 Å [CuS₄, with angles of 82 to 127°]. Cu3 has 3 S (1 at 2.20, 1 at 2.22 and 1 at 2.31 Å), 3 Cu (1 at 2.55, 1 at 2.57 and 1 at 2.91 Å) and 1 Bi at 3.44 Å [1 more Cu at 3.36 Å]. S1 has 4 Cu at 2.20 to 2.46 Å and 2 Bi at 2.77 and 2.89 Å. S2 has 3 Cu (1 at 2.26, 1 at 2.28 and 1 at 2.29 Å) and 2 Bi at 2.67 and 2.98 Å. S3 has 4 Cu (3 at 2.22 to 2.28 and 1 at 2.84 Å) and 2 Bi at 2.84 and 2.99 Å. The shortest Bi–Bi distance is 3.93 Å.", "DFT ends in this structure both from the starting structure and from a learned potential's guess.", "Formation energy: −0.210 eV per atom, from rhombohedral Bi (space group R-3m), fcc Cu (space group Fm-3m) and orthorhombic S₈ (space group Fddd).", "Magnetism: no moments survive from a start with parallel spins.", "Band gap (revPBE+D3): 0.37 eV, indirect, from Γ to a point near k = (0.5, 0.11, 0.5). The least direct gap is 0.77 eV, at a point near k = (0.17, 0.4, 0). Spin–orbit coupling, which is left out, may narrow or close this gap. In our tests on 266 insulators with bismuth, pooled over methods from PBE and r²SCAN to hybrids and G₀W₀, it took 0.45 eV off the gap in the median, and up to 1.7. Here k is in the reciprocal axes of the conventional cell."]}, "run_times": {"this_calculation": ["The learned potential PET-MAD, first guess at the structure, which DFT may not use (28 atoms): 15 s on 4 vCPUs (Intel Xeon).", "revPBE+D3 single point, 5 runs (28 atoms): from 49 s (96 k-points) to 60 s (24 k-points, spin-polarised) on 4 vCPUs (AMD EPYC), summing to 4.5 min.", "revPBE+D3 relaxation, 3 runs (28 atoms): from 26 s (54 k-points, 2 steps) to 72 s (36 k-points, 13 steps) on 16 vCPUs, summing to 2.4 min.", "revPBE+D3 relaxation (28 atoms, 24 k-points, 2 steps): 21 s on 4 vCPUs (AMD EPYC).", "revPBE+D3 single point with band energies, 2 runs (28 atoms, 48 k-points): 45 s (bands at 37 k-points) and 65 s (bands at 72 k-points) on 16 vCPUs (AMD EPYC).", "revPBE+D3 single point with band energies, 3 runs (28 atoms, 48 k-points, bands at 7 k-points): 30 to 34 s each on 4 vCPUs (AMD EPYC), summing to 96 s.", "s-dftd3, D3 dispersion energies at several volumes (28 atoms): 1 s on 4 vCPUs (AMD EPYC).", "Together these used 94 vCPU-minutes."]}}